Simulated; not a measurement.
{"formula": "YbYAl6(BO3)8", "space_group": "R32", "property": "band gap", "method": {"name": "HSE06, without phonons or spin–orbit coupling", "program": "dft", "known_error": "We have no test on such magnets, and in our tests on 44 magnetic insulators of 3d metals HSE06 missed the measured gap by 0.7 eV on average."}, "notes": ["Whether the gap is direct is left open, since the calculated cell is nearly 2 copies of a smaller one, whose bands it folds together.", "Spin–orbit coupling, which is left out, splits a partly filled f shell, and may change this gap markedly.", "The remaining notes are on the crystal's structure and ground state.", "r²SCAN binds trivalent Yb too weakly, by about 0.6 eV for each Yb atom beyond its usual error, and divalent YbCl₂ by 0.4, in our tests against measurement. It also puts Yb's filled 4f levels too high, which narrows the gap of a compound of divalent Yb or closes it.", "r²SCAN can choose the wrong magnetic order, or give one to a crystal that really has none."], "caution": "The crystal's structure or ground state is in some doubt; see the notes after the results.", "structure": {"cell": {"a": 9.277, "c": 14.421}, "sites": [["Yb", "3a", 0, 0, 0], ["Y", "3b", 0, 0, 0.5], ["Al", "9d", 0.5556, 0, 0], ["Al", "9e", 0.5559, 0, 0.5], ["B", "6c", 0, 0, 0.2499], ["B", "18f", 0.0009, 0.4437, 0.7497], ["O", "18f", 0.0006, 0.5919, 0.2498], ["O", "18f", -0.0005, 0.851, 0.2501], ["O", "18f", 0.033, 0.218, 0.4061], ["O", "18f", 0.0331, 0.2152, 0.9066]], "relaxed_in": "r²SCAN", "starting_structure": "a calculated one from the Alexandria database"}, "values": {"band_gap_eV": 3.98, "gap_type": null, "least_direct_gap_eV": null, "band_gap_with_spin_orbit_eV": null}, "ground_state": {"method": "r²SCAN", "program": "dft", "energy_above_hull_meV_per_atom": 0, "band_gap_eV": 0.46, "band_gap_with_spin_orbit_eV": 0.52, "magnetic_order": "ferromagnetic", "kind_of_order_is_decided_in_this_method": false}, "notes_on_the_results": {"notes": ["HSE06 with spin–orbit coupling isn't set up here for magnets. The change that the coupling makes in r²SCAN would leave a gap of 4.05 eV, but what it does to this partly filled shell there needn't hold in HSE06.", "The remaining notes are on the crystal's structure and ground state.", "The magnetic order is undecided, since the lowest states are too close to rank with confidence. The spins lie 7.2 Å or more apart and hardly couple, so they would be paramagnetic at all but the lowest temperatures.", "A distortion to a lower symmetry shifts atoms by up to 0.03 Å, which is averaged out in the structure that is given."]}, "run_times": {"this_property": ["HSE06 single point with band energies (40 atoms, 3×3×3 k-mesh, bands at 5 k-points, spin-polarised): 30 min on 16 vCPUs (Intel Xeon)."]}}